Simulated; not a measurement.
{"formula": "La3Pt2Zn2Ge4", "space_group": "Immm", "property": "optical response and colour of a metal", "method": {"name": "r²SCAN", "program": "dft", "known_error": "In our tests on 21 metals, its reflectance near 633 nm missed the measured one by 4 percentage points in the median, but by 19 to 28 in copper, TiN and AuAl₂, and in an earlier test by 38 in VN."}, "notes": ["The spectrum is that of independent particles, without local fields or spin–orbit coupling. The free electrons' damping isn't calculated, but taken as 0.1 eV. The transitions between bands are smeared by 0.1 eV, and their lifetimes, which would smooth peaks and dips, are left out.", "A reflectance is a flat surface's at normal incidence, and the colour is that of its mirror reflection in daylight. They and ε are means over polarisations. The film is free-standing and has that mean ε, and the sunlight is AM1.5G. The sphere is far smaller than the wavelength, and a value for a range is a mean over photon energy. The dip is the lowest clear local minimum from 390 to 750 nm, and its place is only rough.", "r²SCAN misplaces the f levels of La, so the transitions from or to them are unreliable.", "The lowest plasmon is taken as the first energy at which ε₁ rises through zero with an ε₂ under 2, or under 5 if that zero is sharp. The strongest peak of energy loss can lie far higher. Over 8 eV ε₁ often grazes zero, so the plasmon can be many eV wide, and another zero could have counted. Its energy hasn't been tested against measurement."], "values": {"unscreened_plasma_energy_of_free_electrons_eV": 2.96, "least_unscreened_plasma_energy_over_polarisations_eV": 2.33, "polarisation_of_plasmon_and_onset": "along a", "lowest_plasmon_eV": 13.31, "interband_onset_eV": null, "reflectance_percent": {"450 nm": 49, "550 nm": 49, "633 nm": 45, "650 nm": 44}, "permittivity_at_633_nm": {"ε1": 8.8, "ε2": 16}, "dip_in_reflectance": {"wavelength_nm": 680, "reflectance_percent": 44}, "interband_ε2": {"0.5 eV": 42, "0.75 eV": 32, "1 eV": 24, "1.25 eV": 19, "1.5 eV": 15, "2 eV": 16, "3 eV": 15, "5 eV": 9.4}, "colour_CIELAB": {"L*": 75, "a*": -4, "b*": -1, "C*": 4}, "sunlight_absorbed_by_an_opaque_piece_percent": 50, "daylight_through_a_10_nm_film_percent": 24, "width_of_hyperbolic_range_eV": 0.0, "absorption_of_a_small_sphere_in_water_um2_per_um3": {"400 to 700 nm": 13, "700 to 1350 nm": 6.5}, "mean_interband_ε2_from_800_to_2500_nm": 25}, "structure": {"cell": {"a": 4.222, "b": 4.342, "c": 25.732}, "sites": [["La", "2a", 0, 0, 0], ["La", "4j", 0.5, 0, 0.3555], ["Pt", "4j", 0.5, 0, 0.0953], ["Zn", "4i", 0, 0, 0.2499], ["Ge", "4i", 0, 0, 0.451], ["Ge", "4j", 0.5, 0, 0.1922]], "relaxed_in": "r²SCAN", "starting_structure": "a guess, made by putting other elements into another crystal's structure, and relaxing or resizing it with learned potentials"}, "ground_state": {"method": "r²SCAN", "program": "dft", "energy_above_hull_meV_per_atom": 0, "magnetic_order": "none"}, "notes_on_the_results": {"notes": ["The free electrons' plasma energy is 2.96 eV (3.3 along a, 3.2 along b and 2.3 along c). The plasmon is given for light polarised along a, where the crystal conducts best. That polarisation's ε₁ first rises through zero at 0.92 eV, but with an ε₂ of 13 that is too damped to count as a plasmon. The lowest zero that is sharp, or has little loss, is the plasmon at 13.31 eV.", "Up to 8 eV, the mean ε₂ of the transitions between bands has a local peak of 20 at 2.3 eV. For light polarised along a, the ε₂ of the transitions between bands is already over 1 at 0.3 eV, the lowest energy that is looked at, so no onset is given. A clear window, in which it stays under 1 just above the plasmon, is looked for only where the plasmon lies under 5 eV.", "At 633 nm, by axis, ε is 15 + 17i along a, 7.3 + 11i along b and 4.5 + 20i along c. Depending on the polarisation, it reflects 46% along a, 37% along b and 51% along c, a contrast of 14 points.", "The absorption of a small sphere of it in water has no strong, clear peak between 0.5 and 5 eV, but rises to 54 μm² per μm³ by 5 eV. The sphere's plasmon needs ε₁ near −3.5 and a small ε₂.", "From 2.45 eV to 4.48 eV, ε₁ is negative for one polarisation and positive for another, and that is the widest of several such stretches. But to count as hyperbolic it has to be larger in size than ε₂ in both, and no such range is 0.05 eV wide. Within that stretch it comes nearest at 2.60 eV, where ε is 4.2 + 15i along a, 4.1 + 19i along b and −3.1 + 18i along c."]}, "run_times": {"this_property": ["r²SCAN single point with independent-particle optics (11 atoms, 240 k-points, 190 bands, k·p interpolation between the k-points): 3.6 min on 4 vCPUs (AMD EPYC)."]}}